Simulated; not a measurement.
{"film": "amorphous In–Sn–Zn oxide (In:Sn:Zn = 1:1:1)", "defect": "one H in an oxygen vacancy", "series": "Single H atoms in oxygen vacancies in amorphous In–Sn–Zn oxide (In:Sn:Zn = 1:1:1), from site to site", "method": "Plane-wave PAW DFT in our DFT code, at the one k-point (¼, ¼, ¼) and at the film's own fixed lattice. r²SCAN found the structures, with the middle of a smooth cutoff at 330 eV in the searches and then at 540 eV. HSE06, DD-PBE0 and HISS are single points at those structures, at 510 eV. DD-PBE0 has 1/ε∞ = 0.256 of exact exchange, by the film's calculated ε∞, and HISS is a double range-separated hybrid. An even number of electrons was relaxed without spin, and then tested for a lower magnetic state in r²SCAN, but in the hybrids only at saddles with a narrow gap. \"HSE06, relaxed\" is no single point, but has each structure converged again in HSE06. At each charge DFT relaxed starting structures about the site, and for a full shell that stayed there a learned potential proposed more. The lowest form at the site was taken, which needn't be the lowest in the cell. Where hops were searched, it then settled, step by step, into any lower minimum that it reaches with its electrons kept, either over less than 0.2 eV or, if that minimum is no hop away, by a way no higher than its lowest hop. Values are for the settled form unless they say otherwise. Only forms with the H on metal were searched, and a hydroxyl beside trapped electrons may lie lower, as one did by 1.1 eV in r²SCAN in a cell of amorphous SnO₂. Further electrons count as the defect's if a metal within 4.2 Å of the H has a good share of them, so their trap may be a new bond beside it. Some starts at −1 moved metals, an O or the H by 1 to 3 Å to make room for one, and how fast such a form arises is unknown. The learned potential followed up only the first round of those starts, and only where that gave a new or lower form. A formation energy has the Fermi level at the conduction edge, counts O from ½O₂ and H from ½H₂ at rest, and has Kumagai and Oba's correction for a charge's images. A level (q/q′) is the Fermi level at which those charges tie. Levels are counted from the same method's conduction edge in the perfect cell, with its atoms at rest, so a negative one is in the gap and a positive one in the band. That edge is at Γ, from a 2×2×2 mesh. Electrons that spread over more than a quarter of the atoms are the band's, and give no value. Atoms' shares and charges, lengths and harmonic wavenumbers are r²SCAN's. A free energy adds the ideal gas and three modes for each atom that comes or goes, and no other change in the film's vibrations or edges. To see whether the glass itself had relaxed, each full shell's form was undone, with any missing O put back in the best of up to 25 holes. A form one hop away wasn't, and may include such a gain. It's the end of one of the lowest few hops, and others may end lower. A metal counts as bonded to O and to H within 2.65 and 2.45 Å for In, 2.6 and 2.35 Å for Sn and 2.5 and 2.25 Å for Zn. A bond to O is broken or made if it passes that by 0.15 Å on both sides. Coordinates are in Å from the O, the vacant site, the H or the middle of two H.", "film's_making": "The film is modelled by 6 cubic and periodic cells of 150 atoms, with no surface and no hydrogen of their own. They're fully oxidised (In at +3, Sn at +4, Zn at +2), so no cation dopes them, and they have no carriers. A learned potential cooled each from a melt, at 30 K/ps from 1,900 to 700 K, at no pressure. Its cations began mixed at random, and cells so small can't show whether they would separate. 1 more of this film's cells was dropped for beginning to crystallise. r²SCAN relaxed the cells to zero pressure, though a cube keeps a shear stress, mostly of 1 to 2 GPa, and aged them: it put a vacancy (neutral, and +2) or a proton at each O, or a hydride beside each metal atom, relaxed, undid that and relaxed again, and kept forms that were over 0.04 eV lower with no O–O or metal–metal bond. A wider search can still find lower ones. A sputtered or ALD film isn't made so, and its structure may differ.", "known_errors": "A random sample of defects was repeated, across some tens of amorphous oxides of In or Sn with various other cations. At the same structures, 34 r²SCAN levels differed in VASP by 0.03 eV, and 70 formation energies by 0.05 (root mean squares; 2 and 4% of the gap). From each method's conduction edge, 136 levels lay on average 0.53 eV higher in r²SCAN than in the RPA with G₀W₀'s edge, and 0.38 higher in HSE06 (20 and 14% of G₀W₀'s gap). DD-PBE0's and HISS's differed from the RPA's by 2 and 4% of it (root mean squares), though their gaps are 19 and 23% wider. None of those was a one-electron level, or that of a hydroxyl's own search. The following tests are of the same methods in amorphous In–Ga–Zn oxides, and not in this film. At 34 sites r²SCAN's search was repeated with twice the effort and another seed. Of their 60 forms, 49 kept their energy within 0.05 eV. Seven came out lower, by up to 0.4 eV (about 30% of r²SCAN's gap), and four higher, by up to 0.75. Forms in five compositions were relaxed again in cells eight times as large, in r²SCAN at the lower cutoff and with no new search. Some bare vacancies then gave their electrons to the band, and fell by 0.4 to 1.5 eV (30% of r²SCAN's gap or more), so the small cell can hold forms that a film wouldn't. They were all three neutral ones whose filled level lay within 0.3 eV of the conduction edge, three of 13 from there to 0.7, and seven of nine at +1 within 0.6, but none of 13 deeper forms. With electrons kept at the defect, 39 levels moved by 0.05 eV (root mean square; 4% of that gap), and 81 formation energies by 0.06, but 20 others, in which more than five atoms move over 0.5 Å, by 0.18 (15%). Those tests were made before starts that rearrange the film were added at −1. With about twice the starts, that form's energy then stayed within 0.05 eV at 11 of 16 sites, fell at two, by up to 0.7 eV (about half of r²SCAN's gap), and rose at three, by up to 0.5. In cells eight times as large, 20 forms with two electrons trapped beside one H were relaxed again too. Five of the nine whose filled level lay over r²SCAN's conduction edge or within 0.3 eV of it gave them to the band, but none of 11 deeper ones. With their electrons kept, their levels moved by 0.05 eV (root mean square; 3% of r²SCAN's gap).", "lab_check": "Nothing that this method gives for defects in this film has been checked against measurements. Against six measured amorphous oxides with Sn or Mg, HSE06's gaps were on average 31% too narrow, and HISS's and DD-PBE0's 12 and 15% off (root mean squares). What follows is of the same method in oxides of In, Ga and Zn alone. We found no measured thermodynamic level or formation energy of this defect in an amorphous film, so those and their trends with composition are unchecked. In crystalline ZnO, r²SCAN makes H on an O site a shallow donor, as is observed. Five of hydrogen's harmonic wavenumbers in crystalline ZnO and In₂O₃ were 5.3% from measured ones in r²SCAN (root mean square, with the stretches' anharmonicity taken out), which just misses our bar of 5%. This defect's two were 8% low and 5% high. HSE06's gap of amorphous InGaZnO₄ is 21% under measured ones, and DD-PBE0's and HISS's are 8 to 9% over.", "cell": {"atoms": "In20 Sn20 Zn20 O90", "side_Å": 12.37, "film's_density_g/cm³": 6.49}, "site": "cell 1, site 133 (In2SnZn), an O that was chosen at random, apart from its cell's others", "that_O_in_the_perfect_film": {"its_metals_(and_how_many_O_each_has)": "Zn at 1.99 Å (4 O), Sn at 2.10 Å (6 O), In at 2.30 Å (6 O), In at 2.33 Å (5 O)", "Bader_charge_e": -1.3, "electron's_potential_energy_over_the_mean_at_O_eV": -0.14, "atoms_within_3.5_Å_xyz": "O 0.00 0.00 0.00; Zn 1.63 0.36 -1.08; Sn -2.06 0.06 -0.41; In -0.22 0.90 2.11; In 0.76 -2.07 0.76; O -0.13 -1.29 2.46; O -2.29 0.43 1.65; O 2.56 -1.32 0.03; O -2.27 -1.91 0.16; O -1.93 0.04 -2.40; O -2.09 2.21 -0.78; O -0.05 2.86 1.43; O 2.01 1.14 2.23; O 3.12 1.27 -0.17"}, "cell's_gap_eV": {"r²SCAN": 0.94, "HSE06": 1.99, "DD-PBE0": 2.75, "HISS": 2.98, "HSE06, relaxed": 2.05}, "calculated_static_permittivity_in_the_correction": 15.0, "charges": [{"charge": "+1", "starting_structures": "28", "hydrogen_is": "H on metal", "hydrogen": [{"nearest_O_Å": 2.817, "its_metals": "Sn at 1.76 Å (5 O)", "Bader_charge_e": -0.4}], "from_the_chosen_site_Å": 0.62, "film's_change": {"furthest_move": "Zn by 1.63 Å", "move_over_0.5_Å": "3 Zn, 3 O and 2 In", "bonds_broken": "2 In–O and 3 Zn–O", "bonds_made": "4 In–O and 5 Zn–O"}, "atoms_within_3.5_Å_xyz": "H 0.00 0.00 0.00; Sn -1.76 0.13 0.03; O -1.98 -1.92 0.57; In 1.18 -2.18 1.40; O -1.76 2.23 -0.38; Zn 2.76 0.19 -0.85; O -2.02 0.41 2.08; O -2.09 0.04 -2.09; O 0.15 -1.16 2.86; O 2.84 -1.30 0.56; In -0.33 1.13 3.13; O 2.12 0.22 -2.59; O 0.23 2.76 2.01; O 0.41 -2.22 -2.60", "H's_wavenumbers_cm⁻¹": [1666, 661, 607], "formation_energy_eV": {"r²SCAN": 3.0, "HSE06": 2.96, "DD-PBE0": 3.28, "HISS": 3.51, "HSE06, relaxed": 3.0}, "of_which_the_images'_correction_in_r²SCAN_eV": 0.09, "to_add_for_a_free_energy_eV": {"note": "Those two gases can't be in equilibrium together. In H₂, water sets a far lower potential for O, which wasn't calculated."}}, {"charge": "0", "starting_structures": "8, of which 3 gave electrons to the conduction band", "hydrogen_is": "H on metal", "hydrogen": [{"nearest_O_Å": 2.783, "its_metals": "Zn at 1.79 Å (3 O), Sn at 2.08 Å (5 O)", "Bader_charge_e": -0.44}], "trapped_electrons": {"of_the_highest_filled_level": "Sn with 4 O has 25% (and gains 0.57 e), Zn with 3 O has 7% (and gains 0.27 e)", "closest_of_those_metals": "Sn–Zn at 2.60 Å, against 3.59 in the perfect film"}, "from_the_chosen_site_Å": 0.38, "film's_change": {"furthest_move": "Sn by 1.71 Å", "move_over_0.5_Å": "3 Sn, 2 Zn, 1 In and 3 O", "bonds_broken": "3 In–O, 6 Sn–O and 4 Zn–O", "bonds_made": "1 In–O, 3 Sn–O and 4 Zn–O"}, "trapped_electrons'_Kohn–Sham_level_eV": {"r²SCAN": -0.07, "HSE06": -0.67, "DD-PBE0": -1.38, "HISS": -1.3}, "formation_energy_eV": {"r²SCAN": 5.35, "HSE06": 5.24, "DD-PBE0": 5.26, "HISS": 5.61}}, {"charge": "−1", "starting_structures": "80, of which 54 gave electrons to the conduction band, 4 went to another place or bonding and 4 trapped their charge elsewhere in the film", "hydrogen_is": "H on metal", "hydrogen": [{"nearest_O_Å": 2.682, "its_metals": "Zn at 1.65 Å (3 O), In at 1.96 Å (4 O)", "Bader_charge_e": -0.46}], "trapped_electrons": {"of_the_highest_filled_level": "Sn with 5 O has 30% (and gains 0.99 e)"}, "from_the_chosen_site_Å": 1.0, "film's_change": {"furthest_move": "O by 0.95 Å", "move_over_0.5_Å": "3 O, 2 In and 1 Zn", "bonds_broken": "3 In–O and 2 Zn–O", "bonds_made": "3 In–O and 4 Zn–O"}, "atoms_within_3.5_Å_xyz": "H 0.00 0.00 0.00; Zn 0.94 1.07 -0.84; In 0.06 -1.58 1.14; O 2.11 -1.39 0.90; O 2.39 1.56 0.34; Sn -2.88 0.52 -0.08; O 0.99 0.77 -2.72; O -1.00 -0.76 2.74; O -0.75 -3.01 -0.15; O 1.19 1.52 2.69; O -0.77 -1.74 -2.71; O 0.60 3.29 -0.71; In 2.77 0.24 2.07", "H's_wavenumbers_cm⁻¹": [1511, 826, 484], "trapped_electrons'_Kohn–Sham_level_eV": {"r²SCAN": 0.37, "HSE06": -0.05, "DD-PBE0": -0.72, "HISS": -0.45}, "formation_energy_eV": {"r²SCAN": 5.24, "HSE06": 4.98, "DD-PBE0": 4.68, "HISS": 5.12}, "of_which_the_images'_correction_in_r²SCAN_eV": 0.08, "to_add_for_a_free_energy_eV": {"note": "Those two gases can't be in equilibrium together. In H₂, water sets a far lower potential for O, which wasn't calculated."}}], "level_(+1/−1)_from_the_conduction_edge_eV": {"r²SCAN": 1.12, "HSE06": 1.01, "DD-PBE0": 0.7, "HISS": 0.8}, "stable_charge_at_the_conduction_edge,_before_any_hop": {"r²SCAN": "+1", "HSE06": "+1", "DD-PBE0": "+1", "HISS": "+1"}, "those_methods_agree_on_it": true, "formation_energy_of_this_site's_vacancy_with_no_H,_before_any_settling_elsewhere,_by_charge_eV": {"+2": {"r²SCAN": 3.22, "HSE06": 3.27, "DD-PBE0": 3.94, "HISS": 4.31, "HSE06, relaxed": 3.31}, "0": {"r²SCAN": 3.8, "HSE06": 3.59, "DD-PBE0": 3.61, "HISS": 3.99, "HSE06, relaxed": 3.59}}, "energy_of_filling_it_from_H₂,_for_each_H,_with_electrons_at_the_conduction_edge_eV": {"from charge 0 to +1": {"r²SCAN": -0.8, "HSE06": -0.63, "DD-PBE0": -0.32, "HISS": -0.48, "HSE06, relaxed": -0.58}, "from charge +2 to +1": {"r²SCAN": -0.22, "HSE06": -0.31, "DD-PBE0": -0.65, "HISS": -0.8, "HSE06, relaxed": -0.31}}, "notes": ["At charge 0, in r²SCAN and relaxed HSE06, the highest filled level lies over the conduction edge or within 0.6 eV of it, so in a larger cell the band may take its electrons.", "At charge 0, relaxing in HSE06 led to another structure, with a move of 0.8 Å, so that has no value.", "At charge −1, in r²SCAN, HSE06 and relaxed HSE06, the highest filled level lies over the conduction edge or within 0.3 eV of it, so in a larger cell the band may take its electrons.", "At charge −1, relaxing in HSE06 led to another structure, with a move of 0.6 Å, so that has no value.", "At charge −1, a start whose charge was trapped further off, and so doesn't count as this defect's, lay 0.2 eV lower in the search.", "At charge −1, a start in which the vacancy or its H went to another place or bonding lay 0.2 eV lower in the search."], "note_on_the_runs": "A run of rough relaxations has up to four, with the time of all and the steps of the longest.", "run_times": ["rough r²SCAN relaxations of a search, in our DFT code, 59 runs (150 atoms): 71 to 2,484 s each on 4 vCPUs (AMD EPYC, Intel Xeon).", "relaxations with a learned potential, and not DFT, 2 runs (150 atoms): 7 to 10 s each on one shared H100.", "r²SCAN relaxation and single point, in our DFT code, 6 runs (150 atoms): 144 to 940 s each on 8 vCPUs (AMD EPYC, Intel Xeon).", "single points in HSE06, DD-PBE0, HISS, with the search for lower states, in our DFT code, 4 runs (150 atoms): 38 to 97 s each on one H100.", "HSE06 relaxation and single point, in our DFT code, 4 runs (150 atoms): 25 to 69 s each on one H100.", "r²SCAN force constants by finite differences, in our DFT code, 3 runs (150 atoms): 206 to 313 s each on 8 vCPUs (AMD EPYC, Intel Xeon).", "the molecule O₂ in each method, in our DFT code (2 atoms): 66 s on one H200.", "the molecule H₂ in each method, in our DFT code (2 atoms): 73 s on one H200.", "single points in r²SCAN, HSE06, DD-PBE0, HISS, with the search for lower states, in our DFT code (150 atoms): 114 s on one H100.", "single points in HSE06, with the search for lower states, in our DFT code (150 atoms): 37 s on one H100."]}